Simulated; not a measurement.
{"material": "amorphous SiO₂/largely crystalline HfO₂ with an oxide layer of Ca", "family": "dipole layers between amorphous silica and largely crystalline hafnia", "design": {"dopant": "Ca", "codopant": null, "share": 50}, "added_cations_1e14_per_cm2": {"Ca": 7.26}, "method": "Learned potentials made this structure. NEP89 quenched the two films, and PET-MAD relaxed them, and then, with every mass set to 25 u, melted the middle of the stack at 5000 K, held it at 3200 K for 4.5 ps, cooled it to 1400 K in 9 ps and then to 100 K, and relaxed it. r²SCAN at 500 eV (PAW, Γ point, dipole correction) then relaxed it for up to 12 steps, towards 0.12 eV/Å. Atoms tagged 0 stayed where the potentials put them, and those tagged 2 moved as one body. The undoped stacks' and crystalline oxides' values were calculated beforehand in the DFT code, with the same PAW files. A threshold shift is the vacuum step of a blank, which is the same stack with a layer of HfO₂, less this stack's.", "check_against_measurements": "This method missed its check: for six elements, differences between mean shifts were 0.32 V off, where 0.25 was allowed and predicting no change gives 0.44. That supports a large change's direction, and not its size. The other quantities are unchecked. No measured shift was compared for Ca.", "limits": "There is no silicon channel, gate metal or fixed charge, and the layer was put at the interface by hand. The potentials have no explicit long-range electrostatics. PET-MAD's energies favour large dipoles more than r²SCAN's do, so it probably exaggerates differences between layers. The slab's free faces can set its gap. The melt's height is fixed by an assumed volume for each oxide, which the added thickness mostly repeats.", "note": "This is one small glass. Its step scatters from glass to glass by 0.6 to 1.2 V, depending on the layer, so only the mean of many is a prediction. A state's shares are as the DFT code divides it among the atoms, and another division would give other shares.", "zero_of_the_shifts": "The blank only adds HfO₂ to HfO₂, which should shift nothing, yet its vacuum step lies 0.26 ± 0.05 V from that of the stack with no layer, for an unknown cause. So the zero of these shifts is unsure by about that much, and those from the blank were mostly more negative than the measured ones.", "threshold_shift_of_all_cells_V": {"mean": -0.842, "standard_error": 0.079, "cells": 128, "mean_from_the_stack_with_no_layer": -0.578}, "r2SCAN": {"vacuum_step_hafnia_less_silica_eV": -2.407, "slab_gap_eV": 2.976, "highest_filled_state_shares": {"O": 0.95, "Si": 0.03, "Hf": 0.0, "Ca": 0.02}, "lowest_empty_state_shares": {"O": 0.39, "Si": 0.0, "Hf": 0.61, "Ca": 0.0}, "threshold_shift_V": 0.484, "largest_force_left_eV_per_angstrom": 0.088, "dopants": {"Ca": {"effective_coordination_number": 4.77, "oxygen_bond_angstrom": 2.345, "share_of_its_oxygens_on_Si": 0.48, "share_of_its_oxygens_on_Hf": 0.6}}, "Si_O_Si_bridges": 42, "oxygens_on_one_Si": 12, "O_O_bonds": 0}, "structure_from_the_learned_potentials": {"cell_angstrom": [10.5, 10.5, 28.0], "elements": "O O O O O Si O Si O O O O Si O Si O Si O Si O O O O Si O Si Si Si O Si O O O Si O Si Si O Si Si O O Si O O Si O Si O O O O O O O Si Si O O O O Si O O O O O O Si O O Si O O O O Hf O Hf Hf Hf Hf O O O O O O O Hf O O O O O O Hf O Hf Hf O O O O O O Hf O O O O Hf O Hf O O O Hf O Hf O O O O Hf O O O O O Hf Hf Hf O O Hf Hf O O Hf O Hf Hf Hf Ca Ca O Ca O O O O Ca O Ca Ca O O Ca Ca", "tags": "1110100010101001100111111110100100011111110100100011001110100000010000101121112222212122212111212212111121221121212122222211221222121111121121121111111111111111", "positions_angstrom": [[3.354, 2.168, 9.631], [2.875, 7.765, 9.703], [5.513, 7.931, 10.64], [7.817, 4.798, 7.788], [2.247, 4.222, 10.993], [1.522, 1.25, 6.038], [5.402, 3.393, 7.531], [4.64, 0.647, 6.169], [5.635, 1.336, 12.756], [2.52, 8.545, 5.218], [4.579, 4.726, 9.562], [1.077, 5.396, 6.518], [4.137, 0.8, 9.161], [9.558, 6.74, 7.75], [8.636, 4.002, 6.632], [9.361, 0.975, 8.994], [3.898, 7.9, 10.972], [3.071, 0.876, 5.924], [10.462, 2.067, 8.391], [3.404, 9.069, 11.964], [4.015, 7.688, 14.275], [7.406, 6.849, 9.136], [1.856, 1.734, 11.868], [8.537, 4.686, 11.53], [9.016, 3.213, 11.879], [9.412, 8.623, 12.192], [4.792, 8.563, 15.36], [1.106, 8.886, 5.935], [6.896, 4.996, 11.207], [4.436, 5.568, 5.536], [0.708, 10.421, 5.475], [0.702, 2.729, 9.646], [4.964, 9.688, 5.535], [10.241, 6.297, 6.33], [1.336, 2.779, 5.432], [6.12, 1.316, 11.251], [5.536, 4.217, 10.815], [7.683, 0.84, 11.152], [2.044, 2.645, 10.571], [8.626, 0.041, 10.098], [3.351, 6.584, 11.812], [9.239, 5.216, 10.079], [2.011, 4.146, 6.064], [9.753, 9.86, 11.12], [1.316, 8.785, 7.562], [4.153, 4.334, 8.016], [4.579, 4.31, 12.178], [5.995, 3.208, 6.007], [0.04, 7.7, 5.552], [4.352, 5.691, 7.157], [2.378, 4.996, 13.589], [8.832, 5.605, 12.835], [7.597, 3.036, 5.901], [9.241, 5.176, 5.663], [2.922, 10.244, 9.059], [3.073, 4.997, 12.145], [7.106, 8.01, 10.178], [9.753, 3.099, 7.373], [8.086, 7.847, 11.498], [5.626, 4.54, 5.142], [3.855, 8.33, 7.456], [4.02, 8.399, 5.827], [4.667, 7.1, 5.091], [5.421, 1.825, 5.403], [1.115, 1.322, 7.583], [7.648, 9.395, 9.481], [2.792, 3.655, 7.418], [5.012, 0.698, 7.753], [2.661, 8.774, 8.479], [3.067, 4.83, 5.022], [6.009, 2.73, 10.477], [8.626, 5.834, 8.718], [7.222, 0.591, 17.256], [5.675, 5.727, 19.323], [2.197, 2.056, 22.976], [0.268, 7.776, 12.583], [3.907, 9.608, 18.789], [5.6, 8.481, 18.964], [7.447, 8.454, 22.549], [2.195, 5.868, 21.454], [0.446, 8.455, 22.552], [0.447, 3.204, 22.551], [7.447, 6.981, 21.161], [0.744, 0.176, 17.051], [0.446, 9.706, 20.967], [2.299, 8.329, 18.774], [0.447, 1.732, 21.162], [5.697, 7.309, 22.975], [0.447, 4.456, 20.969], [5.805, 7.042, 17.591], [9.194, 9.748, 22.923], [5.622, 0.466, 19.34], [2.635, 2.078, 15.07], [8.995, 3.264, 18.522], [9.195, 2.056, 22.975], [9.158, 6.916, 15.367], [3.947, 8.454, 22.553], [7.445, 1.731, 21.161], [2.234, 8.103, 13.429], [5.696, 5.868, 21.453], [1.572, 7.337, 15.338], [9.297, 1.09, 14.87], [4.036, 8.352, 16.873], [5.169, 0.352, 10.324], [2.196, 7.307, 22.978], [9.24, 0.058, 19.211], [5.695, 0.618, 21.451], [9.196, 7.307, 22.977], [5.862, 3.229, 18.754], [2.186, 5.311, 19.249], [3.944, 4.454, 20.97], [0.616, 9.688, 18.804], [7.446, 9.705, 20.966], [2.071, 6.992, 17.198], [3.944, 9.704, 20.968], [3.97, 5.84, 17.279], [2.194, 9.749, 22.926], [2.195, 0.619, 21.452], [0.446, 6.982, 21.162], [9.196, 0.619, 21.45], [5.696, 2.058, 22.976], [5.695, 4.5, 22.928], [5.83, 2.556, 15.694], [3.655, 3.039, 17.507], [7.446, 3.203, 22.552], [3.946, 1.732, 21.163], [9.202, 5.722, 19.294], [3.946, 6.98, 21.165], [7.444, 4.455, 20.968], [2.193, 4.498, 22.928], [7.469, 4.415, 18.892], [9.196, 5.868, 21.453], [5.513, 1.75, 17.406], [3.933, 0.458, 17.297], [7.795, 8.13, 17.874], [2.263, 1.581, 16.875], [4.039, 4.489, 18.803], [9.196, 4.497, 22.925], [2.223, 0.384, 19.335], [7.319, 9.82, 18.82], [5.697, 9.749, 22.925], [0.315, 4.317, 18.797], [9.154, 6.754, 17.267], [3.946, 3.203, 22.553], [10.304, 9.448, 15.215], [9.376, 1.612, 17.015], [0.476, 5.576, 17.216], [4.018, 3.793, 14.992], [5.125, 10.043, 14.912], [0.107, 8.131, 17.616], [8.728, 9.142, 13.554], [0.938, 2.809, 17.742], [0.142, 5.743, 14.095], [1.717, 9.82, 14.039], [3.442, 0.644, 13.291], [10.131, 1.544, 12.759], [6.145, 7.648, 15.682], [7.331, 5.598, 17.28], [7.002, 0.815, 14.518], [7.501, 7.112, 13.843]]}, "structure_after_r2SCAN": {"cell_angstrom": [10.5, 10.5, 28.0], "elements": "O O O O O Si O Si O O O O Si O Si O Si O Si O O O O Si O Si Si Si O Si O O O Si O Si Si O Si Si O O Si O O Si O Si O O O O O O O Si Si O O O O Si O O O O O O Si O O Si O O O O Hf O Hf Hf Hf Hf O O O O O O O Hf O O O O O O Hf O Hf Hf O O O O O O Hf O O O O Hf O Hf O O O Hf O Hf O O O O Hf O O O O O Hf Hf Hf O O Hf Hf O O Hf O Hf Hf Hf Ca Ca O Ca O O O O Ca O Ca Ca O O Ca Ca", "tags": "1110100010101001100111111110100100011111110100100011001110100000010000101121112222212122212111212212111121221121212122222211221222121111121121121111111111111111", "positions_angstrom": [[3.359, 2.204, 9.562], [2.838, 7.725, 9.666], [5.512, 7.97, 10.547], [7.817, 4.798, 7.788], [2.243, 4.287, 10.851], [1.522, 1.25, 6.038], [5.402, 3.393, 7.531], [4.64, 0.647, 6.169], [5.661, 1.489, 12.673], [2.52, 8.545, 5.218], [4.592, 4.759, 9.551], [1.077, 5.396, 6.518], [4.127, 0.812, 9.137], [9.558, 6.74, 7.75], [8.636, 4.002, 6.632], [9.318, 1.002, 8.918], [3.909, 7.905, 10.886], [3.071, 0.876, 5.924], [10.462, 2.067, 8.391], [3.399, 9.102, 11.83], [3.985, 7.753, 14.093], [7.382, 6.836, 9.085], [1.915, 1.812, 11.814], [8.526, 4.682, 11.516], [8.965, 3.195, 11.829], [9.42, 8.66, 12.039], [4.799, 8.638, 15.129], [1.106, 8.886, 5.935], [6.877, 5.028, 11.249], [4.436, 5.568, 5.536], [0.708, 10.421, 5.475], [0.675, 2.718, 9.658], [4.964, 9.688, 5.535], [10.241, 6.297, 6.33], [1.336, 2.779, 5.432], [6.146, 1.381, 11.175], [5.549, 4.233, 10.782], [7.676, 0.82, 11.084], [2.066, 2.692, 10.499], [8.596, 0.047, 9.993], [3.426, 6.587, 11.738], [9.225, 5.234, 10.085], [2.011, 4.146, 6.064], [9.766, 9.861, 10.949], [1.316, 8.785, 7.562], [4.153, 4.334, 8.016], [4.54, 4.272, 12.121], [5.995, 3.208, 6.007], [0.04, 7.7, 5.552], [4.352, 5.691, 7.157], [2.346, 5.016, 13.458], [8.862, 5.604, 12.801], [7.597, 3.036, 5.901], [9.241, 5.176, 5.663], [2.926, 10.239, 9.071], [3.059, 5.026, 12.027], [7.091, 8.034, 10.076], [9.753, 3.099, 7.373], [8.09, 7.869, 11.383], [5.626, 4.54, 5.142], [3.855, 8.33, 7.456], [4.02, 8.399, 5.827], [4.667, 7.1, 5.091], [5.421, 1.825, 5.403], [1.115, 1.322, 7.583], [7.615, 9.413, 9.364], [2.792, 3.655, 7.418], [5.012, 0.698, 7.753], [2.661, 8.774, 8.479], [3.067, 4.83, 5.022], [6.068, 2.777, 10.37], [8.626, 5.834, 8.718], [7.231, 0.686, 16.991], [5.694, 5.841, 19.062], [2.206, 2.17, 22.703], [0.264, 7.801, 12.424], [3.927, 9.718, 18.52], [5.62, 8.598, 18.728], [7.456, 8.568, 22.276], [2.204, 5.982, 21.181], [0.456, 8.569, 22.278], [0.456, 3.317, 22.278], [7.456, 7.095, 20.888], [0.764, 0.262, 16.811], [0.455, 9.819, 20.694], [2.322, 8.447, 18.544], [0.456, 1.846, 20.888], [5.707, 7.423, 22.702], [0.456, 4.569, 20.695], [5.826, 7.156, 17.354], [9.204, 9.862, 22.649], [5.631, 0.588, 19.074], [2.683, 2.138, 14.841], [9.007, 3.38, 18.263], [9.205, 2.17, 22.702], [9.197, 7.11, 15.164], [3.956, 8.568, 22.279], [7.455, 1.845, 20.888], [2.189, 8.192, 13.263], [5.705, 5.981, 21.18], [1.583, 7.437, 15.172], [9.347, 1.164, 14.696], [4.064, 8.451, 16.657], [5.147, 0.407, 10.323], [2.205, 7.421, 22.704], [9.25, 0.179, 18.949], [5.704, 0.732, 21.178], [9.205, 7.421, 22.703], [5.877, 3.35, 18.488], [2.192, 5.457, 18.955], [3.953, 4.567, 20.697], [0.638, 9.797, 18.555], [7.455, 9.818, 20.692], [2.087, 7.068, 17.016], [3.954, 9.818, 20.695], [4.003, 5.933, 17.026], [2.203, 9.863, 22.652], [2.205, 0.732, 21.179], [0.456, 7.096, 20.889], [9.206, 0.733, 21.177], [5.705, 2.172, 22.703], [5.705, 4.613, 22.654], [5.885, 2.664, 15.476], [3.663, 3.117, 17.284], [7.455, 3.317, 22.278], [3.956, 1.845, 20.889], [9.209, 5.83, 19.038], [3.955, 7.094, 20.892], [7.453, 4.568, 20.695], [2.202, 4.612, 22.655], [7.481, 4.524, 18.621], [9.206, 5.982, 21.179], [5.517, 1.854, 17.159], [3.949, 0.55, 17.024], [7.798, 8.249, 17.622], [2.277, 1.674, 16.631], [4.059, 4.595, 18.529], [9.205, 4.611, 22.652], [2.244, 0.508, 19.07], [7.33, 9.936, 18.554], [5.706, 9.863, 22.651], [0.319, 4.423, 18.519], [9.16, 6.872, 17.04], [3.956, 3.317, 22.279], [10.291, 9.498, 15.043], [9.401, 1.696, 16.805], [0.459, 5.653, 16.928], [4.097, 3.83, 14.674], [5.14, 10.114, 14.684], [0.123, 8.209, 17.441], [8.74, 9.234, 13.374], [0.941, 2.92, 17.472], [0.17, 5.777, 14.03], [1.673, 9.913, 13.836], [3.495, 0.676, 13.11], [10.207, 1.567, 12.627], [6.151, 7.725, 15.439], [7.348, 5.709, 17.015], [7.064, 0.882, 14.338], [7.528, 7.179, 13.661]]}, "run_times": ["melt and quench of 2 cells with the learned potential PET-MAD, 64 runs (160 atoms): 2,224 to 5,007 s each on 4 vCPUs (AMD EPYC, Intel Xeon).", "r²SCAN relaxation, 128 runs (160 atoms): 94 to 841 s each on 16 vCPUs (AMD EPYC, Intel Xeon).", "HSE06 single point, 4 runs (160 atoms): 440 to 697 s each on 16 vCPUs (AMD EPYC, Intel Xeon)."]}